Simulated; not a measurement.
{"formula": "Zr8Co2N", "space_group": "C2/m", "property": "relaxed structure and formation energy", "method": {"name": "r²SCAN", "program": "dft", "known_error": "On alloys and other crystals with few anions or none in our tests, it missed measured formation enthalpies by 0.05 eV per atom and volumes by 1.5% on average. Its competing phases and elements may have used any of our builds. Put on one zero, their energies agreed within 0.13 meV per atom in nine of ten, but about one magnetic run in fifty ended in another state."}, "notes": ["A learned potential took the relaxation's first steps, and DFT finished it. No distortion of lower symmetry was looked for, except any that an order of spins or orbitals brings, so the crystal may be unstable against one.", "The hull is built from a list of measured and predicted phases of these elements, in the same method. Most of those were relaxed by a learned potential and then loosely by DFT, which in a few left the potential's cell as it was.", "In our tests the cohesive energies of 22 transition metals missed by 0.4 eV per atom on average, and a compound carries its elements' errors in proportion.", "The states at the Fermi level are averaged over about 0.1 eV.", "A label such as Zr1 counts that element's sites, in the structure's order.", "Our list of phases has no other structure of this formula, so none was compared."], "values": {"formation_energy_eV_per_atom": -0.465, "energy_above_hull_meV_per_atom": 30, "cohesive_energy_eV_per_atom": 5.9, "band_gap_eV": 0.0, "states_at_fermi_level_per_eV_per_atom": 0.99, "unenhanced_sommerfeld_coefficient_mJ_per_K2_per_mol_of_atoms": 2.33, "density_g_per_cm3": 6.89, "volume_Å3_per_atom": 18.88, "magnetic_order": "none", "dimensions_of_bonding": 3, "is_polar": false, "nearest_neighbours_Å": {"Zr–N": 2.24, "Zr–Co": 2.56}, "neighbours": {"Zr1": "2 Co at 2.60 Å (78° apart) and 11 Zr at 2.94 to 3.54 Å", "Zr2": "1 N at 2.39 Å, 2 Co at 2.59 Å and 12 Zr at 3.26 to 3.65 Å [1 more Co at 3.34 Å]", "Zr3": "2 Co at 2.56 Å (80° apart) and 10 Zr at 3.12 to 3.29 Å", "Zr4": "2 N at 2.24 Å (95° apart), 12 Zr at 3.03 to 3.34 Å and 1 Co at 3.16 Å", "Co": "7 Zr (6 at 2.56 to 2.60 and 1 at 3.16 Å)", "N": "6 Zr (4 at 2.24 and 2 at 2.39 Å) [NZr₆ octahedron, angles 85 to 95°]"}, "shortest_distances_of_other_pairs_Å": {"Co–Co": 3.29}, "lowest_mixture_of_other_formulas": [{"formula": "Zr3CoN", "space_group": "Cmcm", "share_of_atoms": 0.455, "formation_energy_eV_per_atom": -0.963, "structure_is_from": "Alexandria"}, {"formula": "Zr", "share_of_atoms": 0.364}, {"formula": "ZrCo", "space_group": "Pm-3m", "share_of_atoms": 0.182, "formation_energy_eV_per_atom": -0.318, "structure_is_from": "the Materials Project"}], "energy_above_that_mixture_meV_per_atom": 30}, "structure": {"cell": {"a": 16.032, "b": 3.291, "c": 7.916, "beta": 95.82}, "sites": [["Zr", "4i", 0.0915, 0, 0.5411], ["Zr", "4i", 0.148, 0, 0.9857], ["Zr", "4i", 0.2886, 0, 0.6657], ["Zr", "4i", 0.4852, 0, 0.8077], ["Co", "4i", 0.323, 0, 0.2537], ["N", "2a", 0, 0, 0]], "relaxed_in": "r²SCAN", "before_relaxation": {"source": "a calculated one from the Alexandria database", "space_group": "C2/m", "cell": {"a": 16.086, "b": 3.312, "c": 7.921, "beta": 95.8}, "sites": [["Zr", "4i", 0.0913, 0, 0.5396], ["Zr", "4i", 0.1479, 0, 0.9882], ["Zr", "4i", 0.2892, 0, 0.6645], ["Zr", "4i", 0.486, 0, 0.8064], ["Co", "4i", 0.3226, 0, 0.2535], ["N", "2a", 0, 0, 0]]}}, "notes_on_the_results": {"notes": ["The formation energy is relative to ω-Zr (lower in r²SCAN than its usual form), ferromagnetic fcc Co (lower in r²SCAN than its usual form) and N₂ molecules.", "The relaxed crystal is itself among the listed phases, one from Alexandria.", "No lower state came from starting with parallel or opposed spins."]}, "run_times": {"relaxation_and_ground_state": ["The learned potential PET-OMat, first guess at the structure, which DFT may not use (11 atoms): 8 s on 4 vCPUs (AMD EPYC).", "r²SCAN single point, 7 runs (11 atoms): from 16 s (150 k-points, light settings) to 2.9 min (150 k-points, spin-polarised, light settings) on 4 vCPUs, summing to 6.0 min.", "r²SCAN single point, 5 runs (spin-polarised, light settings): from 7 s (11 atoms, 150 k-points) to 70 s (22 atoms, 96 k-points) on 16 vCPUs, summing to 3.6 min.", "r²SCAN relaxation (11 atoms, 192 k-points, 6 steps): 59 s on 4 vCPUs (Intel Xeon 6975P-C).", "r²SCAN single point with band energies (11 atoms, 240 k-points, bands at 311 k-points): 32 s on 4 vCPUs (AMD EPYC 9R45).", "Together these used 89 vCPU-minutes."]}}